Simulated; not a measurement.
{"formula": "SrZr0.5Hf0.5O3", "space_group": "Pnma", "property": "random alloy", "of": {"alloy": "SrZr1-xHfxO3", "x": 0.5}, "method": {"name": "r²SCAN on a special quasirandom cell of 120 atoms, at 0 K and without the entropy of mixing; the gap is HSE06's without spin–orbit coupling, self-consistent on one k-point, plus what a dense mesh adds in the end members, and with degenerate band edges averaged", "program": "The DFT code, and icet 4.0 for the arrangement", "known_error": "In our tests on crystals other than halides to which it gave 4 to 6 eV, HSE06 missed 14 measured band gaps by 0.4 eV on average, nearly always too narrow, and 28 edges of absorption by as much, either way; in 15 alloys, mostly of tetrahedral semiconductors, its bowing was 0.2 eV off on average."}, "notes": ["The distances are means over each shared site's 6 nearest atoms.", "The formation energy is relative to fcc Sr (ferromagnetic in r²SCAN, unlike the real metal; the moments lower that metal by about 8 meV per Sr atom), hcp Hf, ω-Zr (lower in r²SCAN than its usual form) and O₂ molecules.", "Coordinates of k are in the reciprocal axes of the conventional cell."], "caution": "Some of these results are doubtful; see the notes after them.", "structure": {"cell": {"a": 5.818, "b": 8.187, "c": 5.781}, "sites": [["Sr", "4c", 0.0285, 0.25, 0.4938], [{"Zr": 0.5, "Hf": 0.5}, "4a", 0, 0, 0], ["O", "4c", 0.4831, 0.25, 0.5719], ["O", "8d", 0.2161, 0.5379, 0.716]], "relaxed_in": "r²SCAN", "starting_structure": "one between the relaxed SrZrO3 and SrHfO3, both begun in the structure of SrZrO3, which is a measured one from the Crystallography Open Database"}, "values": {"band_gap_eV": 5.53, "band_gap_with_spin_orbit_eV": 5.5, "gap_type": null, "valence_top_at": "near k = (0.5, 0.03, 0.5)", "conduction_bottom_at": "Γ", "least_direct_gap_eV": 5.56, "bowing_at_this_x_eV": 0.23, "end_members_gaps_in_this_structure_eV": {"SrZrO3": 5.31, "SrHfO3": 5.86}, "mixing_energy_meV_per_atom": 0.3, "interaction_parameter_eV_per_shared_site": 0.005, "formation_energy_eV_per_atom": -3.622, "density_g_per_cm3": 6.52, "volume_Å3_per_atom": 13.77, "volume_above_vegards_law_percent": 0.0, "mean_nearest_neighbour_distances_Å": {"Zr–O": 2.1, "Hf–O": 2.09}}, "ground_state": {"method": "r²SCAN", "program": "dft", "energy_above_hull_meV_per_atom": 0}, "notes_on_the_results": {"notes": ["The direct and indirect gaps are too close to tell which is the smaller.", "The gap with spin–orbit coupling is HSE06's, less the 0.03 eV that the coupling takes from r²SCAN's gap in this cell.", "The structure is the supercell's average, in SrZrO3's symmetry, and the atoms lie up to 0.03 Å from its sites. A learned potential took the relaxation's first steps, and DFT finished it.", "Another structure of this formula, one from our own calculations in space group P2_1/c, is level with the crystal, and has nearly the same volume."]}, "run_times": {"this_property": ["r²SCAN single point, 2 runs (20 atoms): 14 s (150 k-points) and 18 s (36 k-points, spin-polarised) on 4 vCPUs.", "r²SCAN relaxation (20 atoms, 36 k-points, 4 steps): 3 s on one H100 GPU.", "r²SCAN single point with band energies, 6 runs: from 7 s (20 atoms, 6 k-points, bands at 3 k-points) to 3.1 min (120 atoms, 1 k-point, bands at 4 k-points) on 4 vCPUs, summing to 4.2 min.", "The learned potential PET-MAD, first guess at the structure, which DFT may not use (20 atoms): 17 s on 4 vCPUs (AMD EPYC).", "r²SCAN single point, 4 runs (20 atoms): from 23 s (48 k-points) to 35 s (150 k-points) on 4 vCPUs (Intel Xeon), summing to 1.9 min.", "r²SCAN relaxation (20 atoms, 36 k-points, 4 steps): 23 s on 4 vCPUs (Intel Xeon).", "r²SCAN relaxation (120 atoms, 2×2×2 k-mesh, 5 steps): 62 s on 16 vCPUs (AMD EPYC).", "r²SCAN single point with band energies (20 atoms, 36 k-points, bands at 72 k-points): 11 s on 16 vCPUs (Intel Xeon).", "r²SCAN single point with band energies (20 atoms, 36 k-points, bands at 15 k-points): 23 s on 4 vCPUs (Intel Xeon).", "The learned potential PET-MAD, relaxations of the shaken end members, with the choice of their supercell (120 atoms): 60 s on 4 vCPUs (AMD EPYC).", "HSE06 single point with band energies, 4 runs (20 atoms, bands at 3 k-points): from 18 s (24 k-points) to 72 s (6 k-points) on 16 vCPUs (Intel Xeon), summing to 3.2 min.", "icet and the learned potential PET-MAD, search for a special quasirandom structure, and its relaxation to start DFT from (120 atoms): 41 s on 4 vCPUs (AMD EPYC).", "r²SCAN+SOC single point with band energies, 2 runs (20 atoms, 6 k-points, bands at 3 k-points): 20 to 25 s each on 4 vCPUs (Intel Xeon).", "r²SCAN+SOC single point with band energies (120 atoms, 1 k-point, bands at 2 k-points): 2.8 min on 16 vCPUs (Intel Xeon).", "HSE06 single point with unfolded bands, 2 runs (120 atoms, 1 k-point): 44 min (bands at 1 k-point) and 54 min (bands at 2 k-points) on 16 vCPUs (Intel Xeon).", "Together these used 29 vCPU-hours and 3 s of an H100.", "Its runs, timed or not, include those on its pure end members."]}}